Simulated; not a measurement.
{"film": "amorphous Ga–Zn oxide (Ga:Zn = 5:1)", "defect": "an oxygen vacancy", "method": "Plane-wave PAW DFT in VASP 6.6.1, with the potentials In_d, Ga_d_GW, Zn, O and H, at 450 eV, in a periodic amorphous cell of about 72 metal atoms, made self-consistent at the one k-point (¼, ¼, ¼). Each run begins with a rough one in PBEsol, which in a charged cell gives a BRMIX warning, as it starts from neutral atoms. Every run is a single point at a structure that r²SCAN relaxed in our DFT code, in a cell that a learned potential had quenched. A defect's structure is a minimum from a search about one site. It needn't be the lowest there, nor its charge the stable one. The cell has one defect for about 100 O, and a uniform background cancels any charge. Its O are matched to the perfect film's by the least movement, which also names any vacant site, and a distance from the defect is from the nearest of that site and its H. r²SCAN and LAK are meta-GGAs, and HSE06 is a screened hybrid. A shift is a core electron's binding energy, as XPS sees it, less its element's mean in the perfect cell. An initial-state shift has no hole, and is that of the depth of r²SCAN's 1s level, for the metals too. A shift with the hole comes from the cost in total energy of taking an electron from one atom's O 1s, In 3d, Ga 2p or Zn 2p shell and out of the cell, while the valence electrons relax, without spin, and the atoms and the other core electrons are held. That cost less the 1s level's depth is set against its mean over eight O, or two atoms of that metal, drawn at random from the perfect cell, and the difference is added to the initial-state shift. A defect's cell is aligned with the perfect one on the levels of the half of the atoms that lie furthest from the defect. The atoms described are any hydroxyl's O, the nearest metal to any H on metal and, where electrons are trapped, the nearby metal or pair of metals whose spheres gain most s electrons in r²SCAN. Beside an H, those must also match the metals that hold the electrons in our DFT code. If that leaves no O or no metal, the most changed one is added, which is that within 4 Å whose 1s level the defect moves most, up or down. In, Ga and Zn count as bonded to O within 2.65, 2.35 and 2.5 Å, and to H within 2.45, 2.2 and 2.25, and H to O within 1.3.", "film's_making": "The film is modelled by 8 cubic, periodic and stoichiometric cells of 174 atoms, with no surface and no hydrogen of their own. A learned potential cooled each from a melt, at 10 K/ps from 1,900 to 700 K, at no pressure. r²SCAN relaxed the cells to zero pressure, though a cube keeps a shear stress of about 1 GPa, and aged them: it put a vacancy (neutral, and +2) or a proton at each O, or a hydride beside each metal atom, relaxed, undid that and relaxed again, and kept any form that was over 0.04 eV lower with no O–O or metal–metal bond. A wider search can still find lower ones. A sputtered or ALD film isn't made so, and its structure may differ.", "known_errors": "An initial-state shift can have the wrong sign beside a defect: in our first 450 or so defects, r²SCAN's hole added 0.4 to 1.0 eV at a hydroxyl, and took 0.3 to 1.0 eV from a metal with trapped electrons, 0.2 ± 0.1 from a hydride's metal and 0.1 ± 0.2 from an O beside a vacancy. Beside a charged defect that was alone, with no free carriers, the shifts would be roughly 0.2 eV higher for each positive charge and lower for each negative one, which can be 100% of them, and that isn't added. The few drawn atoms leave the zero of the shifts with a hole unsure by about 0.04 eV, or 8% of a shift of 0.5 eV. In five defects' cells, a cutoff of 600 eV or four k-points moved r²SCAN's shifts by at most 0.01 eV, or 2% of their mean size. Between gases, such shifts were within about 5% of those of PySCF with all electrons, though each metal had only two or three gases. No larger cell was tried, and no second code has repeated a film.", "lab_check": "Against hydroxyls' measured O 1s shifts in eight crystalline hydroxides and oxyhydroxides, r²SCAN's were 14% (0.16 eV) off on average, mostly too small, which passes our bar of 25%. LAK's and HSE06's were 12% off. In amorphous InGaZnO₄, ZnGa₂O₄ and ZnAl₂O₄, seven separations of O 1s from a metal's line, less the same in that metal's own oxide, were 92% (0.23 eV) off in r²SCAN, which misses that bar, though the sources themselves scatter by 0.1 to 0.3 eV. The shifts of metal–metal bonds in GaSe and InSe had the right sign and were 33% too small, but are too few for a test. No shift at a vacancy or a hydride was checked.", "series": "XPS shifts: oxygen vacancies in amorphous Ga–Zn oxide (Ga:Zn = 5:1)", "cell": {"name": "cell 4, site 147", "atoms_with_no_defect": "Ga60 Zn12 O102", "side_Å": 12.78, "film's_density_g/cm³": 5.2}, "charge": "+2", "metals_about_the_vacant_site_in_the_perfect_film": "Ga3", "atoms_within_4_Å_of_the_defect_or_described_below,_by_their_numbers_in_this_cell,_xyz_in_Å": "the vacant site: 0.00 0.00 0.00; O 160: 0.72 1.17 0.34; Ga 52: 1.49 -0.46 0.00; O 121: 0.61 -1.94 -0.48; Ga 33: -0.72 1.68 1.28; Ga 26: -0.84 -1.91 -1.50; O 159: -1.79 0.36 2.06; O 104: 2.52 0.38 -1.37; O 112: -0.76 -0.64 -2.88; O 75: -2.22 2.12 0.25; O 157: -2.42 -2.01 -0.55; O 86: 2.87 -0.83 1.18; Ga 19: 2.26 2.18 -0.85; O 90: 0.80 -0.68 3.26; Ga 27: -1.01 -0.91 3.17; O 140: -1.60 -2.39 2.22; Ga 25: -3.01 -1.88 1.21; O 134: 1.08 3.28 -1.61; Ga 30: -3.46 1.16 1.27; O 88: -1.54 2.42 -2.67; Ga 6: -1.84 0.75 -3.40", "about_this_form": ["A wider search in r²SCAN has since found a lower form at this site and charge.", "The film doesn't go back once this defect is undone, so its changes include a lasting rearrangement."], "atoms": [{"line": "O 1s of atom 121", "is": "the most changed O within 4 Å", "neighbours_(and_how_many_O_each_metal_has)": "Ga at 1.77 Å (4 O), Ga at 1.79 Å (4 O)", "from_the_defect_Å": 2.09, "in_the_perfect_film": "Ga at 1.89 Å (4 O), Ga at 1.90 Å (4 O), Ga at 1.96 Å (4 O)", "moved_from_there_Å": 1.03, "initial-state_shift_in_r²SCAN_eV": -0.21, "of_which_the_change_from_the_perfect_film_eV": -0.67, "shift_with_the_hole_eV": {"r²SCAN": -0.17, "LAK": -0.12, "HSE06": -0.17}}, {"line": "Ga 2p of atom 26", "is": "the most changed metal within 4 Å", "neighbours": "O at 1.77, 1.85, 1.89 and 1.94 Å; nearest metal Ga at 2.79 Å", "from_the_defect_Å": 2.57, "in_the_perfect_film": "O at 1.83, 1.87, 1.89 and 1.89 Å; nearest metal Ga at 2.76 Å", "moved_from_there_Å": 0.74, "initial-state_shift_in_r²SCAN_eV": 0.33, "of_which_the_change_from_the_perfect_film_eV": -0.33, "shift_with_the_hole_eV": {"r²SCAN": 0.35, "LAK": 0.36, "HSE06": 0.37}}], "other_atoms_within_4_Å": {"columns": "the atom (and its neighbours), its distance from the defect in Å, its initial-state shift in r²SCAN, and the change in that from the perfect film, in eV", "rows": ["O 160 (Ga3) 1.42 -0.16 0.11", "Ga 52 (4 O) 1.56 -0.17 -0.31", "Ga 33 (4 O, was 5 O) 2.23 0.12 0.09", "O 159 (Ga3) 2.75 -0.01 0.36", "O 104 (Ga3) 2.89 0.29 0.01", "O 112 (Ga3, was Ga4) 3.05 0.63 -0.29", "O 75 (Ga3) 3.08 0.15 0.28", "O 157 (Ga3) 3.20 0.36 -0.07", "O 86 (Ga2Zn2) 3.22 0.35 -0.01", "Ga 19 (5 O) 3.25 -0.44 -0.06", "O 90 (Ga3) 3.42 -0.40 -0.17", "Ga 27 (4 O) 3.44 -0.27 0.01", "O 140 (Ga2Zn) 3.64 0.12 0.08", "Ga 25 (4 O) 3.74 0.27 0.08", "O 134 (Ga2) 3.81 -1.11 0.39", "Ga 30 (5 O) 3.87 -0.09 0.12", "O 88 (Ga3) 3.92 -0.14 -0.42", "Ga 6 (4 O) 3.94 -0.07 -0.31"]}, "initial-state_shifts_in_r²SCAN_of_the_cell's_101_O": {"mean_change_from_the_perfect_film_of_the_12_within_4_Å_eV": -0.03, "greatest_eV": {"here": 0.93, "at_the_same_sites_in_the_perfect_film": 0.96}, "number_over_+0.8_eV": {"here": 2, "at_the_same_sites_in_the_perfect_film": 2}}, "rough_addition_to_the_shifts_beside_the_defect_if_it_were_alone,_with_no_background_or_free_carriers,_as_a_point_charge_in_the_film's_calculated_static_permittivity_eV": 0.47, "mean_seconds_for_one_hole_on_16_vCPUs,_with_the_last_two_starting_from_r²SCAN's_orbitals": {"the start in PBEsol": 339, "r²SCAN": 352, "LAK": 396, "HSE06": 3448}, "run_times": ["r²SCAN ground state, with core levels and field gradients, in VASP, 2 runs (173 to 174 atoms): 527 to 557 s each on 16 vCPUs (AMD EPYC, Intel Xeon).", "single points with a core hole in r²SCAN, then LAK, then HSE06, in VASP, 2 runs (173 atoms): 3,833 to 5,238 s each on 16 vCPUs (AMD EPYC).", "LAK ground state, with core levels and field gradients, in VASP (173 atoms): 849 s on 16 vCPUs (Intel Xeon).", "HSE06 ground state, with core levels and field gradients, in VASP (173 atoms): 3,202 s on 16 vCPUs (Intel Xeon)."]}